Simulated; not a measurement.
{"material": "amorphous Si₇₅N₂₅ at 2.397 g/cm³", "family": "covalent amorphous films", "design": {"base": "Si", "second": "N", "second_percent": 25, "third": null, "third_percent": 0, "fourth": null, "fourth_percent": 0, "packing": 94}, "nominal_atomic_percent": {"N": 25.0, "Si": 75.0}, "method": "One cell of this glass, which learned potentials quenched from the melt and DFT then relaxed. One cell's values scatter about the glass's. Springs hindered gas molecules from forming while it was hot, and where there is Si they also hinder any O from bonding to C or H. The density is an input. So fast a quench leaves far more dangling bonds than a real film has, and the composition may really crystallise or unmix. VASP then calculated the cells in r²SCAN+rVV10 at one k-point, without spin. A cell counts as relaxed if no force is over 0.15 eV/Å. A learned potential proposes how the ions follow a strain or a field, and directions in which it slides are pinned. That can leave one cell's modulus a fifth too high. The moduli are Voigt's averages, an upper bound. Neighbours are counted within 0.4 Å of the sum of their covalent radii but not across four-membered rings, and their means are over the atoms other than hydrogen. The mean bond length averages each kind of bond's median, and leaves out bonds to hydrogen. The formation energy is from the elements' crystals and molecules, whose runs had their own cutoff and k-meshes, with no correction. The electrons' responses are plain r²SCAN's. The spectrum is of independent electrons on a finer mesh, with the empty bands raised by HSE06's shift. The index is at 633 nm, from ε∞ in a finite field, with that spectrum's dispersion. A defect's absorption can pull a cell's index below √ε∞.", "check_against_measurements": {"summary": "Against measurements on deposited films, at their measured densities, this method's mean error, and its root-mean-square error in a change, were: Young's modulus 15% high and 31% (9 cases, and 4 with no value); index 31% high and 76% (10 cases, and 7 with no value); dielectric constant κ 4% low and 23% (13 cases, and 1 with no value). Over amorphous materials of all sorts, they were 1% high and 2% for 50 bond lengths, and 1% high and 13% for 53 coordination numbers. The index did no better than predicting no change. No formation energy or thermal conductivity was compared.", "properties": {"Young's modulus": {"bar": "missed, with an error in a change of 31%, against a bar of 22% and 143% for predicting no change", "least_change_taken_as_resolved": "37%"}, "dielectric constant κ": {"bar": "missed, with an error in a change of 23%, against a bar of 15% and 40% for predicting no change", "least_change_taken_as_resolved": "27%"}, "mean bond length": {"bar": "missed, with an error in a change of 2.7% among films, against a bar of 2% and 22% for predicting no change", "least_change_taken_as_resolved": "4%"}, "mean coordination number": {"bar": "missed, with an error in a change of 13% (15% among films), against a bar of 10% and 69% for predicting no change", "least_change_taken_as_resolved": "17%"}}, "failed": {"refractive index": "an error in a change of 76%, against a bar of 3.5% and 18% for predicting no change"}}, "atoms_in_the_cell": {"N": 24, "Si": 73}, "density_g_per_cm3": 2.397, "youngs_modulus_gpa": 142.306, "mean_coordination": 3.711, "mean_bond_length_angstrom": 2.14, "formation_energy_ev_per_atom": -0.234, "pressure_gpa": -4.43, "bulk_modulus_gpa": 82.042, "shear_modulus_gpa": 58.76, "failures": [], "structure_from_the_learned_potential": {"cubic_cell_side_angstrom": 11.824, "positions_angstrom": {"N": [[5.767, 7.278, 10.66], [0.559, 7.761, 3.272], [7.788, 8.678, 0.123], [0.703, 6.691, 0.366], [11.452, 7.268, 8.884], [8.565, 7.222, 9.631], [6.955, 9.48, 9.4], [6.17, 3.859, 7.223], [10.506, 8.248, 11.444], [10.377, 5.451, 10.659], [10.505, 5.634, 1.845], [6.844, 6.508, 7.455], [7.924, 7.466, 5.006], [0.64, 9.582, 1.132], [11.395, 4.361, 8.152], [10.44, 6.332, 4.51], [1.385, 8.876, 10.354], [9.512, 8.177, 2.49], [8.51, 4.577, 5.712], [3.086, 8.725, 2.626], [8.591, 4.538, 8.61], [9.608, 6.597, 7.128], [1.317, 10.626, 3.656], [5.026, 7.886, 5.733]], "Si": [[5.139, 10.872, 7.158], [2.652, 11.704, 3.106], [6.461, 9.784, 0.61], [6.197, 4.06, 11.714], [0.159, 0.243, 10.241], [3.285, 5.883, 7.451], [3.371, 2.796, 9.357], [9.344, 8.892, 0.828], [0.539, 3.294, 0.13], [4.768, 8.251, 11.747], [4.561, 1.255, 0.552], [2.801, 11.498, 0.677], [2.171, 5.848, 0.78], [7.135, 9.713, 7.662], [0.585, 10.661, 5.296], [0.219, 11.355, 0.729], [6.225, 10.849, 10.253], [6.948, 0.307, 3.811], [8.151, 3.851, 4.178], [7.317, 1.015, 9.712], [6.135, 0.858, 6.043], [0.235, 1.797, 1.858], [2.234, 0.723, 9.155], [9.286, 0.249, 3.42], [0.508, 3.058, 7.258], [5.803, 3.643, 3.856], [9.66, 11.282, 1.161], [0.597, 8.73, 8.732], [6.688, 7.789, 6.274], [4.03, 11.0, 9.263], [10.763, 7.023, 2.961], [6.483, 9.981, 2.986], [8.015, 1.309, 7.428], [4.103, 3.518, 0.829], [9.954, 10.454, 5.003], [6.154, 1.915, 2.284], [10.78, 2.232, 10.601], [7.937, 2.979, 1.016], [11.15, 10.813, 8.454], [1.353, 9.167, 2.654], [0.725, 0.538, 7.233], [3.19, 4.671, 10.826], [2.977, 9.565, 10.785], [5.116, 2.996, 6.092], [4.473, 5.523, 3.345], [7.298, 8.103, 10.385], [3.765, 7.289, 1.805], [4.123, 9.881, 3.534], [10.244, 2.434, 3.583], [8.493, 8.732, 3.872], [7.937, 3.718, 7.183], [2.699, 4.221, 2.549], [9.125, 11.017, 7.17], [0.182, 3.264, 4.971], [8.868, 1.256, 11.529], [5.552, 5.377, 7.885], [8.349, 6.243, 8.248], [10.21, 7.11, 10.156], [1.57, 7.255, 4.735], [5.356, 5.63, 10.234], [4.024, 9.347, 5.825], [11.23, 6.05, 7.563], [3.885, 6.573, 5.321], [10.172, 4.168, 9.412], [9.399, 4.34, 2.327], [5.451, 2.241, 10.418], [1.84, 2.226, 3.524], [2.962, 3.583, 7.185], [0.064, 5.656, 5.325], [0.414, 8.353, 11.741], [11.326, 5.382, 0.312], [9.072, 6.24, 5.538], [1.714, 8.905, 6.493]]}}, "structure_relaxed_by_dft": {"cubic_cell_side_angstrom": 11.824, "positions_angstrom": {"N": [[5.744, 7.302, 10.651], [0.564, 7.746, 3.271], [7.783, 8.673, 0.127], [0.716, 6.685, 0.365], [11.459, 7.259, 8.879], [8.565, 7.215, 9.638], [6.966, 9.505, 9.413], [6.172, 3.871, 7.233], [10.508, 8.241, 11.447], [10.398, 5.439, 10.646], [10.497, 5.62, 1.83], [6.852, 6.512, 7.453], [7.925, 7.47, 5.016], [0.633, 9.583, 1.131], [11.406, 4.35, 8.155], [10.44, 6.322, 4.512], [1.378, 8.889, 10.353], [9.514, 8.166, 2.486], [8.501, 4.571, 5.725], [3.091, 8.757, 2.6], [8.604, 4.525, 8.613], [9.62, 6.57, 7.134], [1.297, 10.613, 3.668], [5.028, 7.896, 5.747]], "Si": [[5.13, 10.886, 7.155], [2.609, 11.707, 3.114], [6.458, 9.788, 0.596], [6.166, 4.083, 11.753], [0.168, 0.197, 10.241], [3.296, 5.905, 7.444], [3.365, 2.79, 9.339], [9.345, 8.883, 0.83], [0.534, 3.26, 0.093], [4.758, 8.27, 11.755], [4.614, 1.27, 0.542], [2.811, 11.554, 0.677], [2.189, 5.863, 0.807], [7.128, 9.739, 7.668], [0.571, 10.633, 5.316], [0.155, 11.321, 0.728], [6.26, 10.89, 10.273], [6.958, 0.322, 3.813], [8.154, 3.852, 4.192], [7.329, 1.05, 9.698], [6.123, 0.874, 6.056], [0.268, 1.775, 1.831], [2.241, 0.715, 9.147], [9.288, 0.239, 3.422], [0.511, 3.065, 7.24], [5.791, 3.638, 3.87], [9.612, 11.278, 1.154], [0.604, 8.723, 8.722], [6.69, 7.81, 6.289], [4.059, 11.033, 9.281], [10.766, 7.01, 2.963], [6.472, 9.996, 2.99], [8.023, 1.309, 7.423], [4.071, 3.501, 0.81], [9.951, 10.448, 5.011], [6.18, 1.936, 2.285], [10.78, 2.189, 10.58], [7.934, 2.989, 1.004], [11.14, 10.779, 8.444], [1.349, 9.155, 2.655], [0.712, 0.511, 7.238], [3.188, 4.669, 10.816], [2.961, 9.59, 10.775], [5.105, 3.01, 6.099], [4.519, 5.55, 3.361], [7.295, 8.108, 10.375], [3.798, 7.305, 1.813], [4.119, 9.89, 3.56], [10.17, 2.451, 3.572], [8.5, 8.73, 3.877], [7.939, 3.705, 7.194], [2.739, 4.234, 2.563], [9.117, 11.022, 7.175], [0.127, 3.219, 4.956], [8.862, 1.256, 11.534], [5.565, 5.387, 7.904], [8.353, 6.234, 8.252], [10.215, 7.108, 10.153], [1.594, 7.213, 4.727], [5.379, 5.638, 10.235], [4.015, 9.35, 5.844], [11.251, 6.041, 7.545], [3.89, 6.572, 5.303], [10.179, 4.151, 9.41], [9.369, 4.36, 2.325], [5.46, 2.266, 10.395], [1.841, 2.252, 3.542], [2.954, 3.597, 7.172], [0.063, 5.615, 5.297], [0.41, 8.346, 11.737], [11.335, 5.374, 0.304], [9.07, 6.234, 5.544], [1.727, 8.871, 6.508]]}}, "run_times": ["melt and quenches on learned NEPs in LAMMPS, and an anneal on PET-MAD-S 1.6, 6 runs (97 to 103 atoms): 2,061 to 5,169 s each on 4 vCPUs (AMD EPYC, Intel Xeon).", "r²SCAN+rVV10 relaxation in VASP, 6 runs (97 to 103 atoms): 418 to 1,431 s each on 16 vCPUs (AMD EPYC, Intel Xeon).", "r²SCAN response to a field in VASP, with no result: 106 s on 16 vCPUs (AMD EPYC).", "r²SCAN+rVV10 elastic constants in VASP, 6 runs (97 to 103 atoms): 1,075 to 1,400 s each on 16 vCPUs (AMD EPYC, Intel Xeon).", "HSE06 levels in VASP, 4 runs (97 to 103 atoms): 128 to 620 s each on 16 vCPUs (AMD EPYC).", "r²SCAN optical spectrum in VASP, 4 runs (97 to 103 atoms): 517 to 1,331 s each on 16 vCPUs (AMD EPYC).", "r²SCAN response to a field in VASP, 3 runs (97 to 103 atoms): 1,169 to 2,770 s each on 16 vCPUs (AMD EPYC, Intel Xeon).", "r²SCAN response to a field in VASP (again, by damped steps, as the Born charges had missed their sum rule) (103 atoms): 11,122 s on 16 vCPUs (AMD EPYC).", "r²SCAN+rVV10 force constants in VASP, 3 runs (97 to 103 atoms): 578 to 964 s each on 16 vCPUs (AMD EPYC)."]}